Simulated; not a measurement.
{"formula": "LiPdAlF6", "space_group": "P-31c", "property": "phonon spectrum", "method": {"name": "harmonic phonons by finite displacements in r²SCAN", "program": "The DFT code for the forces and phonopy 4.13 for the interpolation, with our own scripts for the force constants and sums", "known_error": "In our tests of r²SCAN on magnetic insulators, mostly with a U, the highest optical frequency at Γ, without any longitudinal shift, was typically 1% from the measured one and at worst 35% (17 crystals), and the entropy, which lacks the spins' part, up to 22% too low (4)."}, "notes": ["The force constants are from frozen waves at 4 distinct wavevectors, on a superlattice that is at least 9 Å across.", "The LO–TO splitting is from Born charges and ε∞ found by perturbation theory with PBEsol+U, on the crystal as relaxed in PBEsol+U, with a U of 3.5 eV on Pd, so the longitudinal modes and the highest frequency are less sure than the rest.", "On a superlattice under 10 Å across the displacements may be off by 5% or more, since it has few of the long waves on which they rest.", "The sums over the modes are given whether or not the crystal survives to each temperature, and leave out anharmonicity, thermal expansion and the spins' part.", "An instability between the calculated wavevectors could be missed, as could a weak one to a uniform strain.", "The Debye temperature is that of a Debye spectrum with the same mean frequency, and can lie far from the usual one, which rests on the sound waves.", "The dispersion's lines are in the reciprocal axes of the conventional cell, and run from Γ up to the wave that doubles the primitive cell. A point with * is interpolated, which is least sure for the lowest branches, and can make a real mode imaginary. At ζ = 0 the longitudinal modes have their shift for that direction. On a superlattice under 10 Å across, a low mode with * can be off by half or more, as one was in our test of HfVGe.", "The remaining notes are on the crystal's structure and ground state.", "r²SCAN can choose the wrong magnetic order, or give one to a crystal that really has none."], "caution": "The crystal's structure or ground state is in some doubt; see the notes after the results.", "structure": {"cell": {"a": 4.974, "c": 9.133}, "sites": [["Li", "2c", "1/3", "2/3", 0.25], ["Pd", "2b", 0, 0, 0], ["Al", "2d", "2/3", "1/3", 0.25], ["F", "12i", 0.0265, 0.372, 0.639]], "relaxed_in": "r²SCAN", "starting_structure": "a calculated one from the Materials Project"}, "values": {"has_imaginary_modes": false, "highest_frequency_cm-1": 699, "optical_frequencies_at_gamma_cm-1": [119, 119, 122, 122, 141, 141, 165, 179, 179, 182, 182, 195, 195, 238, 253, 253, 258, 269, 269, 279, 295, 297, 310, 329, 329, 330, 330, 369, 386, 389, 391, 391, 397, 397, 406, 419, 419, 422, 422, 445, 445, 453, 453, 563, 575, 577, 577, 577, 584, 584, 698], "frequencies_at_zone_boundary_cm-1": {"A": [66, 66, 66, 66, 92, 92, 159, 159, 159, 159, 162, 162, 191, 191, 191, 191, 249, 249, 261, 261, 261, 261, 288, 288, 320, 320, 330, 330, 330, 330, 378, 378, 394, 394, 394, 394, 406, 406, 420, 420, 420, 420, 450, 450, 450, 450, 576, 576, 581, 581, 581, 581, 699, 699], "M": [87, 88, 98, 119, 125, 128, 130, 131, 139, 151, 154, 160, 181, 201, 210, 219, 225, 251, 254, 256, 270, 278, 281, 289, 305, 307, 313, 318, 320, 331, 341, 353, 360, 382, 391, 393, 405, 411, 426, 436, 438, 442, 475, 475, 479, 488, 568, 571, 572, 584, 592, 602, 607, 677], "L": [106, 106, 112, 112, 116, 116, 122, 122, 137, 137, 160, 160, 192, 192, 215, 215, 241, 241, 263, 263, 270, 270, 278, 278, 308, 308, 315, 315, 327, 327, 348, 348, 372, 372, 393, 393, 408, 408, 420, 420, 451, 451, 474, 474, 485, 485, 563, 563, 578, 578, 594, 594, 648, 648]}, "dispersion_cm-1": {"(ζ, 0, 0)": {"ζ = 0": [0, 0, 0, 119, 120, 122, 122, 141, 141, 165, 179, 179, 182, 182, 195, 202, 238, 253, 253, 258, 269, 272, 279, 295, 297, 310, 329, 330, 330, 340, 369, 386, 389, 391, 391, 397, 399, 407, 419, 422, 422, 445, 445, 453, 453, 481, 563, 575, 577, 577, 584, 584, 679, 698], "ζ = 1/4*": [48, 77, 95, 103, 118, 127, 132, 136, 143, 157, 158, 172, 177, 190, 200, 208, 239, 249, 260, 266, 267, 272, 274, 294, 296, 303, 325, 329, 331, 335, 354, 358, 376, 385, 393, 402, 402, 407, 420, 423, 430, 451, 462, 467, 469, 479, 561, 573, 580, 585, 589, 595, 647, 678], "ζ = 1/2": [87, 88, 98, 119, 125, 128, 130, 131, 139, 151, 154, 160, 181, 201, 210, 219, 225, 251, 254, 256, 270, 278, 281, 289, 305, 307, 313, 318, 320, 331, 341, 353, 360, 382, 391, 393, 405, 411, 426, 436, 438, 442, 475, 475, 479, 488, 568, 571, 572, 584, 592, 602, 607, 677]}, "(ζ, ζ, 0)": {"ζ = 0": [0, 0, 0, 119, 120, 122, 122, 141, 141, 165, 179, 179, 182, 182, 195, 202, 238, 253, 253, 258, 269, 272, 279, 295, 297, 310, 329, 330, 330, 340, 369, 386, 389, 391, 391, 397, 399, 407, 419, 422, 422, 445, 445, 453, 453, 481, 563, 575, 577, 577, 584, 584, 679, 698], "ζ = 1/3*": [109, 109, 110, 110, 114, 123, 123, 142, 146, 147, 147, 149, 176, 182, 211, 211, 246, 246, 270, 270, 272, 272, 276, 276, 312, 312, 315, 319, 324, 324, 339, 339, 377, 377, 383, 403, 413, 417, 417, 431, 431, 432, 466, 466, 486, 510, 559, 559, 579, 579, 607, 607, 611, 665], "ζ = 1/2": [87, 88, 98, 119, 125, 128, 130, 131, 139, 151, 154, 160, 181, 201, 210, 219, 225, 251, 254, 256, 270, 278, 281, 289, 305, 307, 313, 318, 320, 331, 341, 353, 360, 382, 391, 393, 405, 411, 426, 436, 438, 442, 475, 475, 479, 488, 568, 571, 572, 584, 592, 602, 607, 677]}, "(0, 0, ζ)": {"ζ = 0": [0, 0, 0, 119, 119, 122, 122, 141, 153, 165, 179, 179, 182, 182, 195, 195, 238, 253, 253, 259, 269, 269, 279, 297, 310, 328, 329, 329, 330, 330, 369, 386, 391, 391, 397, 397, 404, 407, 419, 419, 422, 422, 445, 445, 453, 453, 575, 577, 577, 577, 584, 584, 694, 698], "ζ = 1/4*": [34, 34, 48, 95, 95, 125, 142, 142, 156, 166, 171, 171, 187, 187, 194, 194, 241, 256, 256, 256, 267, 267, 281, 294, 313, 326, 329, 329, 330, 330, 372, 383, 392, 392, 396, 396, 405, 407, 419, 419, 422, 422, 446, 446, 452, 452, 575, 577, 578, 578, 583, 583, 696, 699], "ζ = 1/2": [66, 66, 66, 66, 92, 92, 159, 159, 159, 159, 162, 162, 191, 191, 191, 191, 249, 249, 261, 261, 261, 261, 288, 288, 320, 320, 330, 330, 330, 330, 378, 378, 394, 394, 394, 394, 406, 406, 420, 420, 420, 420, 450, 450, 450, 450, 576, 576, 581, 581, 581, 581, 699, 699]}}, "density_of_states": {"bin_width_cm-1": 40, "percent_of_modes": [0, 2, 7, 12, 6, 4, 12, 7, 9, 8, 9, 8, 2, 0, 10, 2, 2, 0]}, "mean_frequency_cm-1": 329, "mean_frequency_by_element_cm-1": {"Li": 382, "Pd": 161, "Al": 457, "F": 327}, "debye_temperature_of_the_mean_frequency_K": 632, "widest_gap_cm-1": 32, "branch_groups": [{"branches": 16, "range_cm-1": [0, 219], "kinetic_energy_percent": {"F": 60, "Pd": 31}}, {"branches": 30, "range_cm-1": [225, 525], "kinetic_energy_percent": {"F": 73, "Li": 18}}, {"branches": 8, "range_cm-1": [557, 699], "kinetic_energy_percent": {"F": 55, "Al": 41}}], "zero_point_energy_meV_per_atom": 61.2, "vibrational_free_energy_meV_per_atom": {"50 K": 61, "100 K": 60, "200 K": 51, "298 K": 34, "600 K": -54, "1000 K": -227}, "vibrational_entropy_J_per_K_mol_atoms": {"50 K": 1.0, "100 K": 4.4, "200 K": 12.6, "298 K": 19.8, "600 K": 35.2, "1000 K": 47.4}, "isochoric_heat_capacity_J_per_K_mol_atoms": {"50 K": 2.6, "100 K": 7.9, "200 K": 15.9, "298 K": 19.8, "600 K": 23.4, "1000 K": 24.4}, "isochoric_specific_heat_at_298_K_J_per_g_K": 0.702, "mean_on_site_force_constant_N_per_m": {"Li": 64, "Pd": 210, "Al": 387, "F": 144}, "rms_displacement_along_one_axis_at_298_K_Å": {"Li": 0.115, "Pd": 0.073, "Al": 0.075, "F": 0.097}, "rms_displacement_along_one_axis_at_0_K_Å": {"Li": 0.084, "Pd": 0.035, "Al": 0.044, "F": 0.06}, "rms_displacement_by_axis_at_298_K_Å": {"Li": {"c": 0.135, "perpendicular to c": 0.104}, "Pd": {"c": 0.07, "perpendicular to c": 0.074}, "Al": {"c": 0.079, "perpendicular to c": 0.073}, "F": {"c": 0.103, "perpendicular to c": 0.095}}}, "ground_state": {"method": "r²SCAN", "program": "dft", "energy_above_hull_meV_per_atom": 0, "magnetic_order": "antiferromagnetic"}, "notes_on_the_results": {"notes": ["The optical frequencies at Γ are without the shift of the longitudinal modes, which takes none above the highest.", "The zone's boundary is listed only where a wave doubles the cell. The softest mode there has 48% of its kinetic energy on F, 40% on Pd and 10% on Al, and moves the atoms mostly perpendicular to c.", "The forces are those of its calculated antiferromagnetic order at 0 K.", "The remaining notes are on the crystal's structure and ground state.", "Without a U, the gap in r²SCAN of a compound with moments on an open d shell can be several times too narrow."]}, "run_times": {"this_property": ["r²SCAN single point (18 atoms, 96 k-points, spin-polarised): 22 s on 4 vCPUs (AMD EPYC).", "r²SCAN single point, 47 runs (spin-polarised): from 13 s (18 atoms, 96 k-points) to 35 s (36 atoms, 48 k-points) on 16 vCPUs (AMD EPYC), summing to 20 min.", "PBEsol+U single point (18 atoms, 75 k-points, spin-polarised): 10 s on 4 vCPUs (AMD EPYC).", "PBEsol+U single point (18 atoms, 256 k-points, spin-polarised): 11 s on 16 vCPUs (AMD EPYC).", "PBEsol+U relaxation (18 atoms, 75 k-points, spin-polarised, 5 steps): 10 s on 16 vCPUs (AMD EPYC).", "PBEsol+U single point with band energies, 3 runs (18 atoms, 256 k-points, spin-polarised): from 10 s (bands at 38 k-points) to 12 s (bands at 72 k-points) on 16 vCPUs (AMD EPYC), summing to 32 s.", "PBEsol+U DFPT permittivity and Born charges with their ground state (18 atoms, 75 k-points, further k-points of its own for the field's response, spin-polarised): 20 s on 16 vCPUs (AMD EPYC).", "phonopy, phonon spectrum and thermal properties from given force constants (18 atoms): 6 s on 4 vCPUs (AMD EPYC).", "phonopy, phonon density of states from given force constants (18 atoms): 4 s on 4 vCPUs (AMD EPYC).", "phonopy, phonon dispersion from given force constants (18 atoms): 2 s on 4 vCPUs (AMD EPYC).", "Together these used 5.6 vCPU-hours."]}}